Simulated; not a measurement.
{"formula": "SrSn3", "space_group": "R-3m", "property": "surface energy and work function", "of": {"face": "(0 1 -1 2)", "termination": "SrSn, with Sr at 0.73 Å beneath it as cut"}, "method": {"name": "r²SCAN on a slab", "program": "dft"}, "notes": ["The cut breaks 19.1 Sr–Sn (3.47 to 3.62 Å) and 4.8 Sn–Sn (3.16 Å) bonds per nm², for the two new faces together.", "The slab is bare and stoichiometric. A learned potential (PET-OMat) chose its cut and starting positions, from which r²SCAN relaxed it.", "The values leave out spin–orbit coupling.", "The remaining notes are on the crystal's structure and ground state.", "r²SCAN puts grey tin, the reference for Sn, about 0.1 eV per atom too far below white tin, the metal (against the real difference in Mehl et al., arXiv:2010.07168). So a metal's formation energy can be about 0.1 eV too high for each Sn atom, as our fit to measured intermetallics also finds, with a wide scatter. That changes its energy above the hull only where elemental Sn is a competing phase."], "caution": "Some of these results are doubtful; see the notes after them.", "values": {"surface_energy_J_per_m2": null, "work_function_eV": null}, "structure": {"cell": {"a": 6.918, "c": 34.377}, "sites": [["Sr", "6c", 0, 0, 0.138], ["Sr", "6c", 0, 0, 0.2969], ["Sn", "18h", 0.1451, 0.8549, 0.4519], ["Sn", "18h", 0.1556, 0.8444, 0.0464]], "relaxed_in": "r²SCAN", "starting_structure": "a calculated one from the Materials Project", "slab": {"atoms": 32, "thickness_A": 11.3, "surface_cell": {"a": 6.92, "b": 12.14, "gamma": 90.0}}}, "ground_state": {"method": "r²SCAN", "program": "dft", "energy_above_hull_meV_per_atom": 63, "magnetic_order": "none"}, "notes_on_the_results": {"notes": ["More than 3.5 Å below the face, neighbouring atoms move 1.3 Å against each other as the slab relaxes, so it may no longer be a piece of this crystal. So its figures are unreliable, and none is given as a value."], "on_the_method": {"known_error": "None applies, since it gives no value."}}, "run_times": {"this_property": ["The learned potential PET-OMat, first guess at the structure, which DFT may not use (16 atoms): 11 s on 4 vCPUs (AMD EPYC).", "The learned potential PET-OMat, screening and relaxations of candidate slabs, 3 runs (at most 112 atoms): from 66 s (1 face) to 5.3 min (14 faces) on 16 vCPUs (Intel Xeon), summing to 7.9 min.", "r²SCAN relaxation in a fixed cell, 5 runs (cell with vacuum): from 16 s (16 atoms, 36 k-points, 4 steps) to 3.6 min (32 atoms, 18 k-points, 20 steps) on 16 vCPUs (AMD EPYC), summing to 6.6 min.", "r²SCAN single point, 2 runs (16 atoms, 64 k-points, cell with vacuum): 28 to 29 s each on 4 vCPUs (AMD EPYC).", "r²SCAN single point, 5 runs: from 43 s (16 atoms, 440 k-points) to 73 s (16 atoms, 480 k-points) on 16 vCPUs (AMD EPYC), summing to 4.8 min.", "r²SCAN single point (16 atoms, 384 k-points): 2.1 min on 4 vCPUs (Intel Xeon 6975P-C).", "Together these used 5.3 vCPU-hours.", "These runs were for 5 cuts of its faces together."]}}